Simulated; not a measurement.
{"step": "AlH(CH3)2* → AlH(CH3)* + CH3*", "face": "Al₃Sc(111)", "about": "Part of a network of reactions for the thermal atomic layer deposition of Al3Sc on itself. The slab was cut from the crystal at rev-vdW-DF2's lattice (a = 4.094 Å), and is 7.3 Å thick, with its lowest 50% of atoms held and Al and Sc outermost. In rev-vdW-DF2 it had the lowest surface energy of 9 endings of 5 low-index faces that aren't polar, each in its smallest cell, at chemical potentials midway between those of the film's equilibria with its two neighbouring solids. In rev-vdW-DF2's tests of this slab with Cl, CO and an adatom, a finer k-mesh than the energies' moved an energy of adsorption by up to 0.03 eV (2.3%), a wider cell (where the site was the same) by 0.04 eV (2.8%), and more held layers by 0.11 eV (7.6%), where the percentages are of those energies' mean size.", "method": "Plane-wave PAW DFT in our DFT code. rev-vdW-DF2 made the structures and vibrations, from starts that learned potentials proposed, and r²SCAN+rVV10, optB88-vdW and RPBE are single points on those structures. optB88-vdW is close kin to rev-vdW-DF2, so their agreement shows little, and RPBE has no dispersion, so it binds large fragments too weakly. A star marks what is adsorbed. Each fragment is alone in its cell on a clean face, where a film that grows is crowded and rough. Energies are electronic, with no zero-point energy unless they say so. The slab is Al48Sc16, with its lowest 32 atoms held, in a cell of 1.16 nm² by 25 Å, with a dipole correction. Its k-mesh is 2×2 shifted for structures and 3×3 shifted for energies, which are extrapolated from a Gaussian smearing of 0.2 eV. Each energy had a search for lower electronic states. rev-vdW-DF2's also tested for a magnet, and the other methods have spin only where it found one. Wavenumbers are with the slab held still, so by the reduced mass the stretch of a bond to one of its atoms is too low, by up to about half where that atom is much the lighter. Reactants and products are each at their lowest found, and apart, from runs that aren't among those timed here. For a metal complex that any cycle doses, a whole silane, H2, O2, O3 and N2O, that is only among the forms in which it lands from the gas. Free molecules and solids were relaxed in rev-vdW-DF2 too, in cells and meshes of their own, and each method has one cutoff for them and the slab. Atoms count as bonded within 1.22 times the sum of their covalent radii plus 0.1 Å, and hollows of different stacking aren't told apart.", "search": "The learned potential PET-MAD began 18 scans and 40 guesses with the bonds half made, and refined the lowest, which it also tried at 24 other places. Another learned potential climbed from 32 copies of the lowest tops. DFT tried 3 of the lowest paths, and a lower one may exist. Moves between sites and conformers are taken to be faster than the step. One calculator jumped between all these structures, which is the likely cause of any warning on its trajectory's energy.", "known_errors": ["Against 15 barriers of small molecules on Ru, Rh, Ir and NiAl, derived from measurements (three are those of functionals that match molecular beams, one of them RPBE), the mean absolute error was 0.41 eV (46% of the mean size) in rev-vdW-DF2, 0.50 (55%) in r²SCAN+rVV10, 0.35 (39%) in optB88-vdW and 0.16 (18%) in RPBE. On average rev-vdW-DF2 put the 7 from the gas 0.56 eV (77%) too low, the 5 splittings on the surface 0.29 eV (31%) too low and the 3 recombinations 0.28 eV (22%) too high. In rev-vdW-DF2, 29 differences between them of over 0.2 eV (0.87 on average) were 58% off, and 86% had the right sign. So rev-vdW-DF2 missed our pass mark (0.2 eV and 25%, with differences under 50% off and 85% right in sign). RPBE met it. Trends between faces are barely tested. No measured case had a halogen, a precursor or a large ligand, or was on Mo or a silicide.", "In all 26 whole reactions that were checked against tabulated enthalpies (of metal halides, carbonyls and RuO₄), all four methods put the way from the gaseous precursor to the film too far uphill, by a mean 1.6 to 1.9 eV a molecule (47% to 57% of the mean size). Their spread doesn't show this error, and how it's shared among the steps is unknown.", "A random 162 steps were searched again on PET-MAD alone, about three times as hard and from another seed. In rev-vdW-DF2 its top was over 0.1 eV lower (about 14% of a typical barrier) in 24, and that much higher in 11. Only 10 of the lower ones were converged saddles that lead to the products, and those were at most 0.5 eV lower.", "As a test of the program alone, VASP made r²SCAN+rVV10 single points on the same structures for 1099 steps of smaller fragments without spin. Its barriers differed from our DFT code's by a mean 0.004 eV (0.6% of their mean size), and by at most 0.03."], "outcome": "The top is a saddle that was converged on DFT's forces, with a negative curvature along its mode. DFT relaxations from its two sides gave the structures before and after it. Those could stop at 0.05 eV/Å, so either may be a shelf and no true minimum.", "top_above_the_reactants_eV": {"rev-vdW-DF2": 0.45, "r²SCAN+rVV10": 0.53, "optB88-vdW": 0.42, "RPBE": 0.44, "range": "0.11 eV, 24% of their mean size (0.11 eV without RPBE)"}, "top_above_the_free_molecule_eV": {"rev-vdW-DF2": -1.17, "r²SCAN+rVV10": -1.28, "optB88-vdW": -1.17, "RPBE": -0.45, "range": "0.83 eV, 82% of their mean size (0.11 eV without RPBE)", "signs": "agree"}, "reaction_energy_eV": {"rev-vdW-DF2": -0.2, "r²SCAN+rVV10": -0.18, "optB88-vdW": -0.2, "RPBE": -0.15, "range": "0.05 eV, 27% of their mean size (0.02 eV without RPBE)", "signs": "agree"}, "rates": {"about": "By transition-state theory, at kT/h over the highest in free energy of the top and the two sides, with no tunnelling, diffusion or count of equivalent paths. Where two fragments meet, a constant is per site, and is to be multiplied by both coverages. The adsorbate's atoms vibrate harmonically on a rigid slab, with imaginary modes and those under 50 cm⁻¹ raised to that, which understates the entropy of what is loosely bound.", "°C": [200, 300, 400], "forward": {"rev-vdW-DF2_zero_point_change_to_the_top_eV": 0.01, "rev-vdW-DF2_prefactor_over_the_top_at_300_°C_per_s": "4.5e+12", "log10_rate_constant_per_s": {"rev-vdW-DF2": [7.7, 8.6, 9.2], "r²SCAN+rVV10": [6.8, 7.9, 8.6], "optB88-vdW": [8.0, 8.8, 9.4], "RPBE": [7.8, 8.7, 9.3], "range": [1.2, 0.9, 0.8], "range_without_RPBE": [1.2, 0.9, 0.8]}}, "backward": {"rev-vdW-DF2_zero_point_change_to_the_top_eV": -0.01, "rev-vdW-DF2_prefactor_over_the_top_at_300_°C_per_s": "7.0e+12", "log10_rate_constant_per_s": {"rev-vdW-DF2": [6.0, 7.2, 8.1], "r²SCAN+rVV10": [5.5, 6.8, 7.7], "optB88-vdW": [6.3, 7.5, 8.3], "RPBE": [6.7, 7.8, 8.6], "range": [1.2, 1.0, 0.9], "range_without_RPBE": [0.8, 0.7, 0.6]}}, "from_the_gas": {"about": "Of an ideal gas that is trapped at every collision, and then either leaves or takes this step, on 15 sites a nm².", "collisions_per_site_and_s_at_10_Pa": [11000.0, 9600.0, 8900.0], "log10_chance_per_collision": {"rev-vdW-DF2": [0.0, 0.0, 0.0], "r²SCAN+rVV10": [0.0, 0.0, 0.0], "optB88-vdW": [0.0, 0.0, 0.0], "RPBE": [-0.8, -1.4, -1.9], "range": [0.8, 1.4, 1.9], "range_without_RPBE": [0.0, 0.0, 0.0]}}}, "in_rev-vdW-DF2": {"apart": {"AlH(CH3)2*": "Al to 2 Al and 1 Sc; C to 1 Sc; H to 1 Al and 1 Sc", "AlH(CH3)*": "Al to 2 Al and 1 Sc; H to 1 Sc", "CH3*": "C to 1 Al and 1 Sc; H to 1 Sc"}, "along_the_path": {"before": {"eV_against_the_top_on_the_structures_mesh": -0.36, "parting_Al1–C6_Å": 1.99, "bonded": "Al to 2 Al and 1 Sc; H to 1 Sc"}, "top": {"eV_against_the_top_on_the_structures_mesh": 0.0, "parting_Al1–C6_Å": 2.63, "bonded": "Al to 2 Al and 1 Sc; C to 1 Al; H to 1 Sc"}, "after": {"eV_against_the_top_on_the_structures_mesh": -0.59, "parting_Al1–C6_Å": 4.39, "bonded": "Al to 2 Al and 1 Sc; C to 1 Al and 1 Sc; H to 1 Sc (×2)"}}, "at_the_top": {"bonds_to_the_slab_Å": {"Al1–Al(s)": [2.65, 2.94], "Al1–Sc(s)": [2.74], "C6–Al(s)": [2.09], "H10–Sc(s)": [2.04]}, "own_bonds_Å": {"Al1–C2": 1.96, "Al1–H10": 1.67}, "bader_charge_e": -0.93, "bader_charges_e": {"Al1": 1.28, "C2": -0.72, "C6": -0.75}, "work_function_eV": {"clean": 4.43, "with_it": 4.24}, "d_band_centre_of_the_bonded_atoms_when_clean_eV": 1.95, "largest_move_of_a_slab_atom_Å": 0.37, "wavenumbers_cm-1": "152i 62 71 81 100 149 154 176 226 383 479 517 621 630 645 656 1063 1156 1176 1378 1394 1399 1417 1514 2886 2934 2945 2993 3011 3019", "structure_Å": "Al1 0.00 0.00 2.06; C2 -0.78 0.42 3.80; H3 -1.83 0.08 3.85; H4 -0.23 -0.05 4.63; H5 -0.78 1.51 3.97; C6 -0.01 -2.60 2.45; H7 -1.01 -2.44 2.88; H8 0.75 -2.09 3.07; H9 0.22 -3.67 2.59; H10 1.65 0.02 1.81; Sc(s) 1.51 0.15 -0.22; Al(s) -1.43 0.09 -0.16; Al(s) 0.06 -2.40 0.37"}}, "run_times": ["a search for a fragment's poses with the learned potential PET-MAD (74 atoms): 1,032 s on 16 vCPUs (AMD EPYC).", "a search for a step's saddles with the learned potential PET-MAD (74 atoms): 1,682 s on 16 vCPUs (AMD EPYC).", "rev-vdW-DF2 search for a saddle and its ends in our DFT code, with the learned potential PET-MAD choosing the steps, 2 runs (74 atoms): 391 to 681 s each on 16 vCPUs (AMD EPYC).", "rev-vdW-DF2 relaxation of a slab in our DFT code (64 atoms): 17 s on 16 vCPUs (AMD EPYC).", "rev-vdW-DF2 single point on a slab in our DFT code, with a search for lower electronic states, 3 runs (64 to 74 atoms): 14 to 192 s each on 16 vCPUs (AMD EPYC).", "r²SCAN+rVV10 single point on a slab in our DFT code, with a search for lower electronic states, 2 runs (64 to 74 atoms): 59 to 96 s each on 16 vCPUs (AMD EPYC).", "optB88-vdW single point on a slab in our DFT code, with a search for lower electronic states, 2 runs (64 to 74 atoms): 23 to 41 s each on 16 vCPUs (AMD EPYC).", "RPBE single point on a slab in our DFT code, with a search for lower electronic states, 2 runs (64 to 74 atoms): 12 to 31 s each on 16 vCPUs (AMD EPYC).", "searches for saddles and their ends with a learned potential, and not DFT (74 atoms): 10 s on one shared H100.", "rev-vdW-DF2 force constants of an adsorbate by finite differences in our DFT code, 2 runs (74 atoms): 319 to 404 s each on 16 vCPUs (AMD EPYC)."]}